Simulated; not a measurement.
{"formula": "BaBiP", "space_group": "Cmcm", "property": "Bader charges", "method": {"name": "r²SCAN+rVV10, with Bader's analysis of the density", "program": "our DFT code", "known_error": "In our tests on over 100 crystals, our DFT code's and VASP's mean charges of an element differed by 0.01 e in the median, and by about 0.3 e at most, in perchlorates, where our DFT code's match a calculation with all the electrons."}, "notes": ["A Bader charge is not an oxidation state: in a salt it's usually smaller, and in an alloy it also counts how the atoms share the space.", "Our own script averages the atoms' charges, and gives any maximum of the density on a bond between two like atoms of a non-metal or metalloid to those atoms.", "Electrons between the atoms, as in an electride, count as an atom's unless the density has a maximum there.", "The values leave out spin–orbit coupling."], "structure": {"cell": {"a": 4.583, "b": 19.644, "c": 4.246}, "sites": [["Ba", "4c", 0, 0.0944, 0.25], ["Bi", "4c", 0, 0.7464, 0.25], ["P", "4c", 0, 0.473, 0.25]], "relaxed_in": "r²SCAN+rVV10", "starting_structure": "a calculated one from the Alexandria database"}, "values": {"mean_charges_e": {"Ba": 1.3, "Bi": -0.44, "P": -0.86}, "mean_basin_volumes_Å3": {"Ba": 28.3, "Bi": 38.5, "P": 28.8}}, "ground_state": {"method": "r²SCAN+rVV10", "program": "our DFT code", "energy_above_hull_meV_per_atom": 51, "magnetic_order": "none"}, "run_times": {"this_property": ["Our DFT code, r²SCAN+rVV10 single point with Bader charges (6 atoms, 512 k-points): 22 s on 4 vCPUs (AMD EPYC)."]}}